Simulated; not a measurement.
{"formula": "Rb3Y3SnSe8", "space_group": "R-3m", "property": "orbital make-up of the electronic states", "method": {"name": "r²SCAN+rVV10, with Löwdin's projections of the states", "program": "our DFT code", "known_error": "In our tests on 61 crystals, our DFT code and VASP agreed within 0.05 eV on a centre and 1 point on a share nine times in ten, but another choice of orbitals often changes a share by 10 to 60% of itself, and typically moves a centre by 0.1 eV, or by 0.3 for an early metal's d and 0.7 for a metal's p."}, "notes": ["Our DFT code projects the states on free atoms' orbitals, made orthogonal by Löwdin's method, and our own script averages over energy, so counts and shares are approximate.", "A shell's centre is the mean energy of the middle 80% of its filled states, over all its element's atoms, and its marks are the means around their 10% and 90% points. Its count includes its share of the bonds, so a formally empty shell has one too.", "Energies are from the valence-band top, and states are counted down to −17 eV. A shell may have gaps between its marks, so its centre is a mean and needn't be a level. Weight in a distant band can pull a mark far out, and the centre too.", "The shares of the highest filled and the lowest empty state are means over any states that are degenerate with them. Those within 0.3 eV can differ, since a flatter band nearby can outweigh that state.", "The rest of the states lies in shells that aren't named, such as most elements' outer s, or in no orbital, as between the atoms. Most metals' empty p shells aren't projected on, so their neighbours' counts and shares take in part of that weight.", "The d shell of Y is wide enough to take in part of the neighbours' states, so its weight in the filled states can be too high.", "These states are calculated without spin–orbit coupling, which would split Rb 4p, Se 4p and Sn 5p.", "The remaining notes are on the crystal's structure and ground state.", "With spin–orbit coupling a gap in r²SCAN+rVV10 is usually too narrow, so it needn't be nearer the real one than the gap without."], "caution": "The crystal's structure or ground state is in some doubt; see the notes after the results.", "structure": {"cell": {"a": 8.233, "c": 24.199}, "sites": [["Rb", "9d", 0.5, 0, 0.5], ["Y", "9e", 0.5, 0, 0], ["Sn", "3a", 0, 0, 0], ["Se", "6c", 0, 0, 0.268], ["Se", "18h", 0.1599, 0.8401, 0.064]], "relaxed_in": "r²SCAN+rVV10", "starting_structure": "a calculated one from the Alexandria database"}, "values": {"filled_shells": {"Rb 4p": {"electrons_per_atom": 6.0, "centre_eV": -10.48, "lower_mark_eV": -10.9, "upper_mark_eV": -10.3}, "Y 4d": {"electrons_per_atom": 1.7, "centre_eV": null, "lower_mark_eV": null, "upper_mark_eV": -1.0}, "Sn 5s": {"electrons_per_atom": 1.3, "centre_eV": -7.08, "lower_mark_eV": -12.6, "upper_mark_eV": -6.3}, "Sn 5p": {"electrons_per_atom": 2.0, "centre_eV": null, "lower_mark_eV": null, "upper_mark_eV": -2.2}, "Se 4p": {"electrons_per_atom": 4.8, "centre_eV": -1.54, "lower_mark_eV": -3.0, "upper_mark_eV": -0.5}}, "shares_within_0.3_eV_of_the_valence_band_top_percent": {"Se 4p": 95, "Y 4d": 3, "the rest": 2}, "shares_within_0.3_eV_of_the_conduction_band_bottom_percent": {"Se 4p": 33, "Y 4d": 30, "Sn 5s": 30, "Sn 5p": 1, "the rest": 6}, "shares_of_the_highest_filled_state_percent": {"Se 4p": 98, "the rest": 1}, "shares_of_the_lowest_empty_state_percent": {"Y 4d": 31, "Sn 5s": 31, "Se 4p": 29, "the rest": 9}}, "ground_state": {"method": "r²SCAN+rVV10", "program": "our DFT code", "energy_above_hull_meV_per_atom": 32, "magnetic_order": "none"}, "notes_on_the_results": {"notes": ["Part of Y 4d lies far down, among the s bands, which pull its lower mark down to −11.1 eV, and can pull its centre too, which comes out at −2.70 eV, so neither is given as a value.", "Part of Sn 5p lies far down, among the s bands, which pull its lower mark down to −12.0 eV, and can pull its centre too, which comes out at −4.75 eV, so neither is given as a value.", "The highest energy at which Rb 4p holds most of the states is −10.13 eV, and the next band begins 3.55 eV above that.", "The remaining notes are on the crystal's structure and ground state.", "In r²SCAN+rVV10, a gap as narrow as this crystal's is often half the real one, or less."]}, "run_times": {"this_property": ["Our DFT code, r²SCAN+rVV10 single point with density of states (15 atoms, 5×5×5 k-mesh, 8×8×8 k-mesh for the density of states): 63 s on 16 vCPUs (Intel Xeon)."]}}